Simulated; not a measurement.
{"formula": "K2AgAsO4", "space_group": "I-4", "property": "Bader charges", "method": {"name": "r²SCAN, with Bader's analysis of the density", "program": "our DFT code", "known_error": "In our tests on over 100 crystals, our DFT code's and VASP's mean charges of an element differed by 0.01 e in the median, and by about 0.3 e at most, in perchlorates, where our DFT code's match a calculation with all the electrons."}, "notes": ["A Bader charge is not an oxidation state: in a salt it's usually smaller, and in an alloy it also counts how the atoms share the space.", "Our own script averages the atoms' charges, and gives any maximum of the density on a bond between two like atoms of a non-metal or metalloid to those atoms.", "The remaining notes are on the crystal's structure and ground state.", "r²SCAN puts Cu's and Ag's filled d levels too high, so such a compound's gap is typically 0.8 to 1.5 eV too narrow, and can close."], "values": {"mean_charges_e": {"K": 0.86, "Ag": 0.62, "As": 2.75, "O": -1.27}, "mean_basin_volumes_Å3": {"K": 19.5, "Ag": 21.6, "As": 8.1, "O": 16.5}}, "structure": {"cell": {"a": 6.193, "c": 7.022}, "sites": [["K", "2a", 0, 0, 0], ["K", "2c", 0, 0.5, 0.25], ["Ag", "2b", 0, 0, 0.5], ["As", "2d", 0, 0.5, 0.75], ["O", "8g", 0.1414, 0.3232, 0.6129]], "relaxed_in": "r²SCAN", "starting_structure": "a calculated one from the Alexandria database"}, "ground_state": {"method": "r²SCAN", "program": "our DFT code", "energy_above_hull_meV_per_atom": 23, "magnetic_order": "none"}, "run_times": {"this_property": ["Our DFT code, r²SCAN single point with Bader charges (8 atoms, 288 k-points): 23 s on 4 vCPUs (Intel Xeon)."]}}